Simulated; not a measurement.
{"what": "The least recoil energy that knocks Cl off a surface, as in sputtering and in the ion step of plasma atomic layer etching", "surface": "bare Ru(0001), then modified (added Cl: 3 in the cell, or 4.0 per nm²)", "kick": "It's given to the Cl atom, along the outward normal.", "series": "Other records change the material, its ending, the modifier, its coverage, the kicked atoms or the angle.", "method": "Born–Oppenheimer molecular dynamics in plane-wave PAW DFT, with r²SCAN in VASP, a cutoff of 400 eV and no dipole correction. It has a shifted 2×2 mesh, Gaussian smearing of 0.2 eV, whose free energy it follows, and the PAW files Cl and Ru.", "search": "The kicked atoms are given one common velocity, and the rest start still, at 0 K. Velocity Verlet moves them on VASP's forces, with no thermostat and a time step that keeps each move under about 0.1 Å. As bonds stretch, the electrons are solved again from spin-polarised starts, and a lower state is taken. A trial near the threshold then goes back to about where that state became the lower. The energy that it still gains is added to the outward motion of the kicked atoms and their ligands. A trial ends once the leading atom has turned back, or has come clear, with whatever it carries, by 2.5 Å more than the covalent radii's sum and at least 4 Å, or by 0.8 Å less once it's over the whole slab and pulled by under 0.2 eV/Å. One that does neither in 1.6 ps or 700 steps, or that nears the slab's next image, counts as not leaving. One that is clear counts as leaving if it has energy to spare. That is its kinetic energy along the normal, less the binding that remains and the numerical drift of the total energy, of which a hot molecule, or one with atoms that weren't kicked, is charged only its rise's share. The binding comes from the slab and the fragment calculated apart, each neutral and as it stands. Kicks are tried until one that takes it off and one that doesn't lie within 6%. That assumes that a stronger kick never does less, which can fail where the atom runs into others or can take them with it. Where that seemed likely, a weaker kick was tried too.", "limits": "This is one site and one direction, and counts only the first flight. What leaves is taken to be neutral, and the electrons stay in their lowest state that was found. Their total spin is free to change, which a real flight may be too quick for, and would then cost more. There are no vibrations, which would spread the threshold, and no spin–orbit coupling, which would lower it for a heavy open-shell atom. It isn't the ion energy at which sputtering begins, since an ion passes on only part of its energy, and that has to be turned outwards.", "check_against_measurements": "Three thresholds in r²SCAN were checked against electron-beam damage. A threshold's largest part is the energy to free an atom, which was checked by 24 elements' cohesive energies, without zero-point or spin–orbit terms. In r²SCAN those are a mean of 0.36 eV (6%) off, and the differences between elements 0.51 eV (25%), of which 94% have the right sign. The three thresholds meet the marks that were set beforehand, but those differences miss theirs, of 20%, so a comparison between elemental solids is rough. Its bonds to other elements weren't checked.", "slab": "Ru₆₀Cl₃, over 76 Å². The slab was cut from the bulk crystal, with 5 atomic layers. The lowest 2 are held at the bulk's places. The modified layer is the lowest, in r²SCAN+rVV10 in our DFT code, of those that learned potentials proposed after 8,778 trial structures. A plasma leaves a layer that is less ordered, and often thicker. Its lattice is r²SCAN+rVV10's, from our DFT code. Its free atoms were relaxed in r²SCAN in VASP, to a largest force of 0.04 eV/Å.", "threshold_in_r²SCAN": {"eV": 3.96, "between_eV": [3.874, 4.087], "found": "where the spare energy vanishes, by interpolation", "the_Cl_leaves_just_above_it_as": "Cl", "ratio_to_the_frozen_removal_energy": 1.01}, "the_kicked_atoms": {"about": "In r²SCAN, before the kick. Bonds are judged by distance, up to 1.25 times the covalent radii's sum, but none is counted between a compound's cations, and only one for an H on a non-metal. Bader's charges scatter by about 0.1 e between like atoms.", "kicked_mass_Da": 35.5, "depth_of_the_Cl_under_the_highest_atom_Å": 0.0, "bonds_to_the_rest_Å": {"Cl–Ru": [2.49, 2.49, 2.5]}, "Bader_charges_e": {"the_kicked_Cl": -0.46, "mean_of_the_atoms_that_hold_it": {"Ru": 0.1}}}, "frozen_removal_energy": {"about": "The energy to take the kicked atoms far away with every atom frozen, theirs and the slab's, as single points on the r²SCAN structure. The slab and the free atoms are each neutral, and each the lowest that a few starting spins led to. The other methods start from r²SCAN's electronic states, and only rVV10 has long-range dispersion. Nothing relaxes, so it's more than a desorption energy.", "eV": {"r²SCAN": 3.91, "r²SCAN+rVV10": 4.11, "PBEsol": 4.28, "RPBE": 3.39}, "the_methods": "agree that it costs energy", "spread_eV": 0.88, "spread_%_of_r²SCAN's": 22.6, "moments_in_r²SCAN_μB": {"free Cl": 1, "the slab that is left": 0.0}}, "trials_in_r²SCAN": [{"kick_eV": 3.874, "outcome": "Cl comes clear, but would fall back", "after_fs": 119, "steps_calculated": 36, "highest_rise_Å": 2.92, "kinetic_energy_along_the_normal_eV": 0.31, "binding_that_remains_eV": 0.47, "spare_eV": -0.08, "gained_by_changes_of_spin_state_eV": 0.01, "drift_of_the_total_energy_%_of_the_kick": -2.3}, {"kick_eV": 4.087, "outcome": "Cl leaves", "after_fs": 105, "steps_calculated": 34, "highest_rise_Å": 2.92, "kinetic_energy_along_the_normal_eV": 0.5, "binding_that_remains_eV": 0.48, "spare_eV": 0.13, "gained_by_changes_of_spin_state_eV": 0.01, "drift_of_the_total_energy_%_of_the_kick": -2.7}, {"kick_eV": 5.775, "outcome": "Cl leaves", "after_fs": 66, "steps_calculated": 32, "highest_rise_Å": 2.84, "kinetic_energy_along_the_normal_eV": 2.22, "binding_that_remains_eV": 0.5, "spare_eV": 1.82, "gained_by_changes_of_spin_state_eV": 0.01, "drift_of_the_total_energy_%_of_the_kick": -1.8}], "the_slowest_flight_that_left": {"about": "In r²SCAN, after the kick of 4.087 eV. The rise, the kinetic energy and the pull are along the normal, for the centre of mass of the kicked atoms with any ligands that hung on them, less any that have broken away. Their moment is that within the PAW spheres, which hold only part of it.", "columns": ["fs", "rise_Å", "kinetic_energy_eV", "the_cell's_potential_energy_eV", "pull_back_eV_per_Å", "moment_μB"], "rows": [[12.94, 0.59, 3.29, 0.77, 2.03, 0.0], [24.23, 1.03, 2.41, 1.63, 1.89, 0.0], [40.61, 1.56, 1.53, 2.48, 1.41, 0.0], [61.39, 2.09, 0.94, 3.06, 0.86, 0.0], [82.69, 2.53, 0.66, 3.32, 0.5, 0.34]], "hardest_pull_eV_per_Å": 2.06, "at_a_rise_of_Å": 0.68, "as_Cl_comes_clear": {"angle_from_the_normal_deg": 1, "kinetic_energy_of_its_sideways_motion_eV": 0.0, "kinetic_energy_of_the_slab_eV": 0.03, "largest_move_of_an_atom_of_the_slab_Å": 0.08}}, "least_energy_of_a_particle_that_could_give_the_kick": {"about": "By the kinematics of one elastic head-on collision, from the r²SCAN threshold. They hold only for one direct hit from behind the atom, as by an electron that has crossed a thin foil, and aren't thresholds for a plasma's ions.", "an_ion_eV": {"He": 10.8, "Ne": 4.28, "Ar": 3.97, "Kr": 4.73, "Xe": 5.91}, "an_electron_keV": 60.4}, "tests_of_the_method": {"The frozen removal energy in r²SCAN on a shifted 4×4 mesh": {"eV": 3.91, "difference_eV": 0.0, "difference_%": -0.1}}, "structure": {"about": "In Å, with atoms counted from 0.", "cell": [[9.343, 0.0, 0.0], [-4.671, 8.091, 0.0], [0.0, 0.0, 24.4]], "symbols": ["Ru", "Ru", "Ru", "Ru", "Ru", "Ru", "Ru", "Ru", "Ru", "Ru", "Ru", "Ru", "Ru", "Ru", "Ru", "Ru", "Ru", "Ru", "Ru", "Ru", "Ru", "Ru", "Ru", "Ru", "Ru", "Ru", "Ru", "Ru", "Ru", "Ru", "Ru", "Ru", "Ru", "Ru", "Ru", "Ru", "Ru", "Ru", "Ru", "Ru", "Ru", "Ru", "Ru", "Ru", "Ru", "Ru", "Ru", "Ru", "Ru", "Ru", "Ru", "Ru", "Ru", "Ru", "Ru", "Ru", "Ru", "Ru", "Ru", "Ru", "Cl", "Cl", "Cl"], "positions": [[-1.557, 5.394, 2.0], [3.114, 0.0, 2.0], [0.779, 1.348, 2.0], [0.779, 4.045, 2.0], [0.779, 6.742, 2.0], [3.114, 2.697, 2.0], [3.114, 5.394, 2.0], [7.786, 0.0, 2.0], [5.45, 1.348, 2.0], [5.45, 4.045, 2.0], [-3.893, 6.742, 2.0], [-1.557, 2.697, 2.0], [-0.779, 4.045, 4.126], [-0.779, 6.742, 4.126], [1.557, 0.0, 4.126], [1.557, 2.697, 4.126], [1.557, 5.394, 4.126], [3.893, 1.348, 4.126], [3.893, 4.045, 4.126], [3.893, 6.742, 4.126], [6.228, 0.0, 4.126], [6.228, 2.697, 4.126], [-3.114, 5.394, 4.126], [-0.779, 1.348, 4.126], [-1.559, 5.389, 6.255], [3.115, -0.004, 6.265], [0.774, 1.347, 6.265], [0.775, 4.034, 6.264], [0.773, 6.744, 6.274], [3.111, 2.692, 6.246], [3.117, 5.396, 6.263], [7.782, -0.004, 6.255], [5.441, 1.34, 6.264], [5.45, 4.049, 6.263], [-3.897, 6.734, 6.256], [-1.553, 2.693, 6.274], [-0.78, 4.05, 8.422], [-0.784, 6.746, 8.416], [1.554, -0.005, 8.383], [1.561, 2.694, 8.427], [1.565, 5.386, 8.408], [3.888, 1.351, 8.427], [3.887, 4.035, 8.412], [3.894, 6.735, 8.429], [6.232, 0.001, 8.422], [6.217, 2.7, 8.408], [-3.121, 5.392, 8.429], [-0.773, 1.345, 8.416], [-1.542, 5.378, 10.463], [3.086, -0.002, 10.468], [0.791, 1.323, 10.468], [0.806, 4.057, 10.478], [0.766, 6.705, 10.458], [3.141, 2.744, 10.454], [3.135, 5.353, 10.455], [7.764, 0.005, 10.463], [5.446, 1.378, 10.478], [5.404, 4.043, 10.455], [-3.897, 6.736, 10.483], [-1.584, 2.668, 10.459], [7.006, 1.345, 12.425], [-3.109, 8.101, 12.43], [-0.002, 5.391, 12.425]], "held_atoms": [0, 1, 2, 3, 4, 5, 6, 7, 8, 9, 10, 11, 12, 13, 14, 15, 16, 17, 18, 19, 20, 21, 22, 23], "kicked_atoms": [60], "direction_of_the_kick": [0, 0, 1], "moves_of_over_0.2_Å_by_the_end_of_the_trial_at_4.087_eV": {"Cl 60": [0.01, 0.01, 2.92]}}, "run_times": ["r²SCAN relaxation in VASP (63 atoms): 2,301 s on 32 vCPUs (AMD EPYC).", "single point in VASP (r²SCAN), 7 runs (62 to 63 atoms): 226 to 2,125 s each on 32 vCPUs (AMD EPYC).", "single points of a free atom or molecule in VASP, in several spin states (r²SCAN) (1 atoms): 31 s on 16 vCPUs (AMD EPYC).", "a leg of a r²SCAN trajectory in VASP, 6 runs (63 atoms): 3,033 to 6,065 s each on 32 vCPUs (AMD EPYC).", "single points in VASP (r²SCAN, r²SCAN+rVV10, PBEsol, RPBE), 2 runs (62 to 63 atoms): 263 to 393 s each on 32 vCPUs (AMD EPYC).", "single points of a free atom or molecule in VASP, in several spin states (r²SCAN, r²SCAN+rVV10, PBEsol, RPBE) (1 atoms): 41 s on 16 vCPUs (AMD EPYC).", "r²SCAN single point in VASP, with Bader's charges by critic2 (63 atoms): 374 s on 32 vCPUs (Intel Xeon)."]}